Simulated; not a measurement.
{"formula": "ZnSiAs2", "space_group": "I-42d", "property": "point defect", "of": {"defect": "Al on Zn's site"}, "method": {"name": "HSE06 supercell at one k-point, with the atoms held where r²SCAN left them after a search in PBEsol, and corrected for its size", "program": "VASP 6.6.1, with our DFT code for the band gap and the permittivities, and pydefect 0.10.1 for the correction", "known_error": "Twenty donors' levels were 0.13 eV from measured ones on average, but the eight deeper than 0.1 eV were 0.3 off and the worst 1.2."}, "notes": ["Charges from +1 to −1 were calculated, in a supercell of 48 atoms whose images lie 10.4 Å apart. There, at one mean-value k-point, away from Γ, VASP relaxed eight defect structures with PBEsol, and then, with r²SCAN, the best at each charge that the defect held. A relaxation stops, often at its first step in the second functional, once it is predicted to gain under 4 meV more in the first or 8 meV in the second, and that gain is counted. One that runs out of steps may have up to 50 meV left. The size correction (after Kumagai and Oba) uses a static permittivity of 12.6.", "A DX centre isn't ruled out, since the search has missed that deep state of charge −1 in other such donors. Only the nearest neighbours are listed, so longer bonds may be left out.", "A shallow level's depth isn't the hybrid's own, since the model takes its mass and permittivity from the study in r²SCAN.", "The remaining notes are on the crystal's structure and ground state.", "The gap in r²SCAN is typically 20 to 30% too narrow, by our tests."], "caution": "Some of these results are doubtful; see the notes after them.", "values": {"host_band_gap_eV": 1.77, "stable_charges": [1, 0], "transition_levels": [{"charges": "+1/0", "above_valence_band_eV": 1.74, "below_conduction_band_eV": 0.03, "kind": "shallow donor"}]}, "structure": {"cell": {"a": 5.606, "c": 10.926}, "sites": [["Zn", "4a", 0, 0, 0], ["Si", "4b", 0, 0, 0.5], ["As", "8d", 0.2628, 0.25, 0.125]], "relaxed_in": "r²SCAN", "starting_structure": "a calculated one from the Materials Project"}, "ground_state": {"method": "r²SCAN", "program": "our DFT code", "energy_above_hull_meV_per_atom": 0, "magnetic_order": "none"}, "notes_on_the_results": {"notes": ["VASP then ran HSE06 on two of the defect's structures and on the perfect cell, with the atoms held. Those are the states that were stable in r²SCAN or might become so, and the hybrid hasn't tested any other charge. The valence-band top is the perfect cell's highest level, moved by r²SCAN's step from its k-point to the true top, and the gap of 1.8 eV is HSE06's by our DFT code.", "As the Fermi level rises through the gap, the defect's charge goes from +1 to 0. (+1/0) is shallow: no deeper state of its electron was found, and a hydrogen-like model with a calculated band mass of 0.37 free-electron masses binds it by roughly 0.031 eV. No negative state was found to be stable in the gap.", "Counting from the valence-band top, the study from r²SCAN's energies, in the same gap, has (+1/0) shallow, about 0.031 eV from the conduction-band bottom by a hydrogen-like model.", "At a charge of +1, it has 4 As at 2.46 Å, where Zn had 4 As at 2.45 Å.", "In HSE06 some of the charge is in a band at a charge of 0, so that state is left out.", "These further numbers aren't settled. A state at a charge of 0 isn't counted, since some of the charge is in a band. If it is counted, then by HSE06's own states, at +1 and 0, (+1/0) lies 0.10 eV inside the conduction band. The energy of so spread an electron depends on the cell. At its one k-point, the perfect crystal's lowest empty level lies 0.53 eV above the conduction-band bottom, and the electron gains up to 0.13 eV by exchange with itself."]}, "run_times": {"this_property": ["Our DFT code, r²SCAN single point (8 atoms, 75 k-points): 4 s on 4 vCPUs (AMD EPYC).", "Our DFT code, HSE06 single point with band energies (8 atoms, 5×5×5 k-mesh, bands at 3 k-points): 44 s on 16 vCPUs (AMD EPYC).", "Our DFT code, r²SCAN single point with band energies (8 atoms, 5×5×5 k-mesh, bands at 4 k-points): 4 s on 4 vCPUs (AMD EPYC).", "Our DFT code, r²SCAN DFPT Γ-point phonons, permittivity and Born charges with their ground state (8 atoms, 147 k-points, 9×9×9 k-mesh for the density and further k-points of its own for the field's response): 49 s on 16 vCPUs (AMD EPYC).", "pydefect, finite-size charge corrections, 8 runs: 2 s each on 4 vCPUs (AMD EPYC), summing to 16 s.", "Its runs, timed or not, include those on the perfect crystal, and the semilocal search for the defect's structures."]}}